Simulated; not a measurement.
{"formula": "CuMnNbS4", "space_group": "Imma", "property": "altermagnetism and spin splitting", "method": {"name": "r²SCAN", "program": "The DFT code and BoltzTraP2 26.3.1", "known_error": "Its classing of a given order agreed with a second analysis for all 137 antiferromagnets in our tests, and r²SCAN overstated the largest splitting by 40% in the one metal that we set against photoemission (Yang et al., arXiv:2405.12575)."}, "notes": ["These values belong to the calculated collinear order, which may well not be the real one, and another order would have others.", "The remaining notes are on the crystal's structure and ground state.", "Without a U, r²SCAN can turn an insulating sulfide or selenide with moments into a metal, as r²SCAN did GaV₄S₈ in our tests, though most such metals had no gap in HSE06 either.", "r²SCAN can give a metal moments that are too large, or that the real one lacks, and can choose the wrong order."], "values": {"is_altermagnet": true, "largest_spin_moment_within_a_sphere_μB": 3.95, "wave_type": "d", "mean_splitting_in_the_top_1_eV_of_filled_states_eV": 0.11, "mean_splitting_in_the_bottom_1_eV_of_empty_states_eV": 0.096, "largest_splitting_in_those_filled_states_eV": 0.66, "largest_spin_polarisation_of_a_current_percent": 33, "is_clearly_below_other_sorts_of_order": null, "best_other_order_less_best_altermagnet_meV_per_magnetic_atom": 9.1}, "structure": {"cell": {"a": 6.953, "b": 7.189, "c": 10.323}, "sites": [["Cu", "4e", 0, 0.25, 0.6187], ["Mn", "4a", 0, 0, 0], ["Nb", "4c", 0.25, 0.25, 0.25], ["S", "8h", 0, 0.0052, 0.2518], ["S", "8i", 0.2382, 0.25, 0.0104]], "relaxed_in": "r²SCAN", "starting_structure": "a calculated one from the Alexandria database"}, "ground_state": {"method": "r²SCAN", "program": "dft", "energy_above_hull_meV_per_atom": 41, "magnetic_order": "antiferromagnetic"}, "notes_on_the_results": {"notes": ["In the calculated order, spins are opposed in all of the Mn–Mn pairs at 3.59 Å. The real crystal's pattern can be another.", "It is an altermagnet, of d-wave type. No translation or inversion takes one spin's atoms to the other's, but a twofold rotation does. So the two spins' bands are split, with a sign that changes across two surfaces through Γ. Of the orders that were searched, the best that isn't an altermagnet lies 9.1 meV per Mn higher. An order that alternates from cell to cell is no altermagnet. For each of the 4 distinct ways to double the cell, the one that is most like this order was also run, with no atom moved from this order's own relaxed structure. The lowest of those, which alternates across the (101) planes, lies 16 meV per Mn higher. The energy that is given for the best other order counts the lowest of the doubled cells too.", "The splittings leave out spin–orbit coupling, and are between each band and the same band of the other spin at its k-point. A mean splitting is over a mesh of 251 k-points that is skewed to keep off the planes where symmetry allows no splitting. The largest splitting found in the top 1 eV of the filled states is 0.66 eV, between −0.63 and +0.03 eV from the Fermi level, at a point near k = (0.1, 0.5, 0.5). Bands are paired in order of energy, which understates a splitting where they cross. By BoltzTraP2, at 300 K and with one relaxation time for both spins, a current is polarised by up to 33%, one way roughly along [0 1 1] and the other way roughly along [0 1 −1]. Here k is in the reciprocal axes of the conventional cell."]}, "run_times": {"this_property": ["r²SCAN single point with band energies (14 atoms, 7×7×7 k-mesh, bands at 125 k-points, spin-polarised): 36 s on 16 vCPUs (AMD EPYC).", "BoltzTraP2, band interpolation and Boltzmann transport for one spin (14 atoms, 6 bands, 226 irreducible k-points): 3 s on 16 vCPUs (AMD EPYC).", "r²SCAN single point, 5 runs (spin-polarised): from 17 s (14 atoms, 6×6×6 k-mesh) to 66 s (28 atoms, 108 k-points) on 16 vCPUs (AMD EPYC), summing to 3.4 min.", "Together these used 64 vCPU-minutes."]}}